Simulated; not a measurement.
{"formula": "FeCO3", "space_group": "C2/c", "property": "a first look at the mean thermal expansion and, from orthorhombic up, each axis's", "method": {"name": "quasi-harmonic phonons in a learned potential, starting from the crystal as relaxed in r²SCAN+U (U = 2.5 eV on Fe)", "program": "the learned potential PET-OMat", "settings": {"potential": "PET-OMat"}, "run_in": "PET-OMat", "by_quantity": ["bulk modulus: PET-OMat, Reuss's bound at 300 K, on a structure that the potential relaxed and DFT didn't", "Grüneisen parameter: PET-OMat, quasi-harmonic to first order, on a structure that the potential relaxed and DFT didn't, at 300 K", "heat capacity: PET-OMat, quasi-harmonic to first order, at constant pressure, on a structure that the potential relaxed and DFT didn't, at 300 K", "linear thermal expansion: PET-OMat, quasi-harmonic to first order, on a structure that the potential relaxed and DFT didn't, at 300 K; a mean over directions"], "in_general": "The potential, not DFT, relaxes the crystal, whose phonons are calculated with it pulled and pushed. Grüneisen's relation gives the expansion, at the volume of 0 K. A potential's phonons can change erratically with strain. Which axis expands most is often wrong. The potential gives the forces and stresses. Our own scripts relax the crystal and take its compliance and force constants by finite differences, phonopy interpolates those, and the scripts sum over the modes.", "caveats": ["The phonons are on a dense mesh, with the crystal pulled and pushed a little. The axes are those of its cell in R-3c, with a = 4.75 and c = 15.64 Å. The values along them are very unsure: the length of our pulls alone can part two equivalent directions by 10 × 10⁻⁶/K, as it did when hcp Zr was treated as orthorhombic. It leaves out electrons, spins, defects, melting and other changes of phase, and any anharmonicity beyond the modes' shift with strain.", "This first-order formula was chosen here over the full quasi-harmonic one because it matched measured expansions better, and this crystal may have been among those compared."]}, "values": {"mean_linear_thermal_expansion_at_300_K_by_a_learned_potential_in_10⁻⁶/K": 15.4, "mean_linear_thermal_expansion_from_300_to_1000_K_by_a_learned_potential_in_10⁻⁶/K": null, "mean_Grüneisen_parameter_at_300_K_by_a_learned_potential": 1.78, "thermal_pressure_coefficient_at_300_K_by_a_learned_potential_in_MPa/K": 4.6, "Reuss_bulk_modulus_at_300_K_by_a_learned_potential_in_GPa": "100.3 (and 98.8 at 0 K without vibrations)", "heat_capacity_at_constant_pressure_at_300_K_by_a_learned_potential_in_J/(K·mol_of_atoms)": 16.5, "thermal_expansion_along_a_at_300_K_by_a_learned_potential_in_10⁻⁶/K": 2.6, "thermal_expansion_along_b_at_300_K_by_a_learned_potential_in_10⁻⁶/K": 2.6, "thermal_expansion_along_c_at_300_K_by_a_learned_potential_in_10⁻⁶/K": 41.0}, "structure": {"cell": {"a": 8.231, "b": 4.65, "c": 5.779, "beta": 117.69}, "sites": [["Fe", "4c", 0.25, 0.25, 0], ["C", "4e", 0, 0.2483, 0.25], ["O", "4e", 0, 0.5238, 0.25], ["O", "8f", 0.1359, 0.1091, 0.252]], "relaxed_in": "r²SCAN+U (U = 2.5 eV on Fe)", "starting_structure": "a measured one from the Crystallography Open Database"}, "notes_on_the_results": {"notes": ["Thermal expansion, quasi-harmonic to first order, in the learned potential PET-OMat, which learned PBE. The potential itself relaxed the crystal, to 10.20 Å³ per atom and space group R-3c, and every value here is for that structure, which DFT didn't relax. The phonons are on a dense mesh, with the crystal pulled and pushed a little. The axes are those of its cell in R-3c, with a = 4.75 and c = 15.64 Å. The values along them are very unsure: the length of our pulls alone can part two equivalent directions by 10 × 10⁻⁶/K, as it did when hcp Zr was treated as orthorhombic. It leaves out electrons, spins, defects, melting and other changes of phase, and any anharmonicity beyond the modes' shift with strain. PET-OMat learned the oxides and fluorides of Fe with a Hubbard U. PET-OMat takes no spins as input, and learned mostly from parallel ones.", "Structure as PET-OMat, and not DFT, relaxed it: {\"group\": \"R-3c\", \"cell\": {\"a\": 4.752, \"c\": 15.642}, \"sites\": [[\"Fe\", \"6b\", 0, 0, 0], [\"C\", \"6a\", 0, 0, 0.25], [\"O\", \"18e\", 0.2732, 0, 0.25]]} Neighbours: Fe has 6 O at 2.18 Å [FeO₆ octahedron]. C has 3 O at 1.30 Å. O has 1 C at 1.30 Å and 2 Fe at 2.18 Å. The shortest Fe–Fe distance is 3.78 Å.", "At 300 K the mean linear coefficient is 15.4 × 10⁻⁶/K: 2.6 across c and 41.0 along c. The mean coefficient is 7.8 at 100 K, 13.4 at 200 K, 16.4 at 400 K and 16.9 at 500 K. By 700 K its length along an axis has changed by over 1.7%, beyond which this first-order theory isn't trusted. At face value, and if the crystal stays solid, it gives an average of 17.2 from 300 to 1000 K, which isn't counted as a result. The modes and the stiffness are kept as at 0 K, so a real crystal's coefficient usually rises further when hot.", "At 300 K the coefficient is the mean Grüneisen parameter, 1.78, times the heat capacity, 2.58 J/(K cm³), over three times the bulk modulus, 99.5 GPa by Reuss's bound, all at the volume that zero-point motion gives at 0 K. The first two multiply to the thermal pressure coefficient, by which the pressure rises at fixed volume: 4.60 MPa/K.", "The lowest third of the modes, at 165 cm⁻¹ on average and with 48% of their kinetic energy on Fe, have a Grüneisen parameter of 1.76, and add 7.5 × 10⁻⁶/K to the mean coefficient. For the middle third (359 cm⁻¹, 81% on O) those are 2.20 and 7.7, and for the highest (1069 cm⁻¹, 54% on O) 0.28 and 0.3.", "If the cell were held, the thermal pressure would grow by 3.33 across c and 5.80 along c, in MPa/K. The compliances that turn that into strain, at the volume of 0 K, are S₁₁ + S₁₂ = 4.66, S₁₃ = −2.23 and S₃₃ = 9.63 per TPa.", "Zero-point motion changes the static crystal's volume by +1.20%, and warming to 300 K by a further +0.86%. That takes the bulk modulus from the static crystal's 98.8 GPa to 100.3. The heat capacity at 300 K is 16.1 J/(K·mol of atoms) at constant volume, and 16.5 at constant pressure."]}, "run_times": {"this_calculation": ["The learned potential PET-OMat, relaxation (20 atoms): 12 s on 4 vCPUs (Intel Xeon).", "The learned potential PET-OMat, relaxation, and quasi-harmonic phonons in supercells (10-atom unit cell): 45 s on 4 vCPUs (Intel Xeon).", "Together these used 3.8 vCPU-minutes."]}}